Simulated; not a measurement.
{"formula": "KSb", "space_group": "P2_1/c", "property": "doping limits", "method": {"name": "r²SCAN+rVV10 supercells of the charged native defects, at one k-point, corrected for their size, and set against HSE06's band edges", "program": "VASP 6.6.1, with our DFT code for the band edges and the permittivity, and pydefect 0.10.1 for the correction", "known_error": "Where two crystals' limits differed by 0.75 eV or more, the one with the lower value had reached the higher measured carrier density in 26 of 26 p-type pairs, mostly against three oxides, and 36 of 47 n-type ones, and in wide gaps the limits can be too hopeful by 0.7 eV or more."}, "notes": ["A limit is the Fermi level at which the first of these native defects costs nothing, and says nothing of whether a dopant dissolves or is shallow.", "The remaining notes are on the crystal's structure and ground state.", "Without spin–orbit coupling, a narrow gap in r²SCAN+rVV10 of a compound of Sb, Te, Hg or Tl can be too wide as well as too narrow."], "caution": "The crystal's structure or ground state is in some doubt; see the notes after the results.", "structure": {"cell": {"a": 7.149, "b": 6.932, "c": 13.352, "beta": 115.02}, "sites": [["K", "4e", 0.2205, 0.0992, 0.3313], ["K", "4e", 0.2403, 0.6675, 0.5325], ["Sb", "4e", 0.3175, 0.1677, 0.6217], ["Sb", "4e", 0.3207, 0.5995, 0.2869]], "relaxed_in": "r²SCAN+rVV10", "starting_structure": "a measured one from the Crystallography Open Database"}, "values": {"host_band_gap_eV": 1.23, "p_type_limit_above_valence_band_eV": -0.56, "n_type_limit_below_conduction_band_eV": null, "growth_for_these_limits": "the best for each doping"}, "ground_state": {"method": "r²SCAN+rVV10", "program": "our DFT code", "energy_above_hull_meV_per_atom": 0, "magnetic_order": "none"}, "notes_on_the_results": {"notes": ["The limits are from vacancies of K and Sb; interstitial K and Sb; the antisites K on Sb and Sb on K. Net charges are in brackets, with any spin. The elements' usual charges are no guide here, so each is taken with its electrons paired at growing charges of both signs, up to one that is too great for it, and beyond 4 only as far as its ions' full charges lead. One that involves only K keeps its usual charge, though. Unpaired electrons are tried where one of those states has a level for them. A listed state needn't be the defect's stable one anywhere in the gap, and at a high charge may include carriers that the host traps beside it. A defect that rebuilds its bonds in a way that wasn't calculated may cost less, which would make a limit too hopeful. The supercell has 48 atoms, and its images lie 10.0 Å apart. There, at one mean-value k-point, away from Γ, VASP relaxed 85 defect structures with PBEsol, and then, with r²SCAN+rVV10, each defect's best at each charge that it held. A relaxation stops, often at its first step in the second functional, once it is predicted to gain under 4 meV more in the first or 8 meV in the second, and that gain is counted. One that runs out of steps may have up to 50 meV left. The size correction (after Kumagai and Oba) uses a static permittivity of 8.4 to 12.5 by axis.", "Aligned by the mean electrostatic potential, HSE06's valence-band top lies 0.18 eV below r²SCAN+rVV10's, and its conduction-band bottom 0.12 eV above r²SCAN+rVV10's, whose gap is 0.93 eV with the supercell's settings. These values leave out spin–orbit coupling, which narrows the ground state's gap by 0.03 eV. The chemical potentials are bounded by the crystal's competing phases, calculated in our DFT code with r²SCAN+rVV10 at 0 K. Any lower form of its own formula is ignored.", "p-type limit: −0.56 eV, counted from the valence-band top into the gap, and so inside the band. Only with the Fermi level there would the Sb vacancy (+) and Sb on K (2+) cost nothing. This is in the growth that favours p-type doping most, with chemical potentials, counted from the elements at 0 K, of −1.09 eV for K and −0.04 eV for Sb.", "In that growth, with the Fermi level at the valence-band top, the formation energies, in the order in which the donors would pin it, are 0.56 eV for the Sb vacancy (+), 1.12 eV for Sb on K (2+), 2.21 eV for interstitial Sb (3+), 1.52 eV for interstitial Sb (2+, spin 1/2), 1.52 eV for K on Sb (2+), 0.87 eV for Sb on K (+, spin 1/2), 1.02 eV for interstitial Sb (+), 1.07 eV for interstitial K (+) and 1.90 eV for K on Sb (+, spin 1/2). Where a defect costs more at a greater charge, by these energies it never takes that charge with the Fermi level in the gap. Around the Sb vacancy (+), one Sb atom nearby moves 1.3 Å, to lie between two empty sites, and then has 2 Sb at 2.90 to 2.93 Å and 2 K at 3.51 Å, while one other Sb atom moves 0.9 Å towards the site.", "n-type limit: not settled, since the whole cell rearranged around K on Sb (4−), which might pin first. The structures that did settle put it at −0.36 eV or more, counted from the conduction-band bottom into the gap. Only with the Fermi level at that value would the K vacancy (−) and the Sb vacancy (−) cost nothing. This is with chemical potentials, counted from the elements at 0 K, of −0.63 eV for K and −0.51 eV for Sb.", "In that growth, with the Fermi level at the conduction-band bottom, the formation energies, in the order in which the acceptors would pin it, are 0.36 eV for the K vacancy (−), 0.36 eV for the Sb vacancy (−), 1.43 eV for K on Sb (2−), 1.46 eV for Sb on K (2−), 3.03 eV for Sb on K (4−), 2.46 eV for Sb on K (3−, spin 1/2), 1.13 eV for interstitial Sb (−), 1.41 eV for Sb on K (−, spin 1/2) and 1.58 eV for K on Sb (−, spin 1/2). Where a defect costs more at a greater charge, by these energies it never takes that charge with the Fermi level in the gap. Around the K vacancy (−), its 6 nearest Sb (at first 3.56 to 3.81 Å away) move about 0.05 Å outwards, and its 3 nearest K (at first 3.85 to 3.98 Å away) move by 0.2 to 0.4 Å inwards.", "The Sb vacancy (3+), the Sb vacancy (2+), K on Sb (4+), K on Sb (3+), Sb on K (4+) and Sb on K (3+) are left out, since each doesn't hold that charge here, and takes electrons from the valence band or from distant atoms. The Sb vacancy (3−), the Sb vacancy (2−), interstitial Sb (3−) and interstitial Sb (2−) are left out, since each doesn't hold that charge here, and gives electrons to the conduction band or to distant atoms. Whether a defect holds a charge was tested only in PBEsol or r²SCAN, so a state that is left out might be held with the Fermi level between r²SCAN's band edge and HSE06's. The p-type limit lies beyond r²SCAN's own band edge, so such a state could pin the Fermi level sooner. A hole or an electron in a wide orbital that is made of a band's own states is taken to move with that band's edge from r²SCAN to HSE06. The formation energies above include that change, which is 0.36 eV for interstitial Sb (3+), 0.36 eV for Sb on K (2+), 0.18 eV for Sb on K (+, spin 1/2), 0.12 eV for K on Sb (−, spin 1/2) and 0.12 eV for Sb on K (3−, spin 1/2).", "The remaining notes are on the crystal's structure and ground state.", "Learned potentials relaxed some other structures of this formula and put them higher, and DFT didn't calculate them, so one may still be lower."]}, "run_times": {"this_property": ["Our DFT code, r²SCAN single point (16 atoms, 18 k-points): 23 s on 4 vCPUs (Intel Xeon).", "Our DFT code, r²SCAN single point (16 atoms, 72 k-points): 11 s on 16 vCPUs (AMD EPYC).", "Our DFT code, r²SCAN single point with band energies, 3 runs (16 atoms, 48 k-points): from 7 s (bands at 33 k-points) to 18 s (bands at 91 k-points) on 16 vCPUs (AMD EPYC), summing to 34 s.", "Our DFT code, HSE06 single point with band energies (16 atoms, 24 k-points, bands at 4 k-points): 3.6 min on 32 vCPUs (AMD EPYC).", "Our DFT code, r²SCAN single point with band energies (16 atoms, 36 k-points, bands at 4 k-points): 18 s on 4 vCPUs (AMD EPYC).", "Our DFT code, r²SCAN DFPT Γ-point phonons, permittivity and Born charges with their ground state (16 atoms, 48 k-points, further k-points of its own for the field's response): 3.0 min on 16 vCPUs (AMD EPYC).", "pydefect, finite-size charge corrections, 103 runs: 2 to 4 s each on 4 vCPUs, summing to 3.8 min.", "Its runs, timed or not, include those on the perfect crystal, and any on an element, but not those behind its hull of competing phases."]}}